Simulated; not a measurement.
{"formula": "SrCoPaO5", "space_group": "C2/c", "property": "orbital make-up of the electronic states", "method": {"name": "r²SCAN+U (U = 2.3 eV on Co), with Löwdin's projections of the states", "program": "our DFT code", "known_error": "In our tests on eleven compounds of Cr to Ni, VASP's U, which acts on other orbitals than our DFT code's, gave the d states 1 to 9 points more of the valence edge, in one made the lowest empty state another band's, and moved the d states' centre up by up to 0.4 eV and the anion's p down by up to 0.6 in the five where those were compared, while another choice of orbitals often changes a share by 10 to 60% of itself."}, "notes": ["Our DFT code projects the states on free atoms' orbitals, made orthogonal by Löwdin's method, and our own script averages over energy, so counts and shares are approximate.", "A shell's centre is the mean energy of the middle 80% of its filled states, over all its element's atoms, and its marks are the means around their 10% and 90% points. Its count includes its share of the bonds, so a formally empty shell has one too.", "What a shell has below the lowest energy that is counted, as in the 2s bands of N, O and F, is left out, so its count can be short.", "Energies are from the valence-band top, and states are counted down to −12 eV. A shell may have gaps between its marks, so its centre is a mean and needn't be a level. Weight in a distant band can pull a mark far out, and the centre too.", "The U lowers the filled states of the shell that it acts on and raises the empty ones, so these figures depend on its size.", "In reality the 5f states of Pa are much changed by spin–orbit coupling and by correlation, which are left out, so their figures are only a rough guide.", "The shares of the highest filled and the lowest empty state are means over any states that are degenerate with them. Those within 0.3 eV can differ, since a flatter band nearby can outweigh that state.", "The rest of the states lies in shells that aren't named, such as most elements' outer s, or in no orbital, as between the atoms. Most metals' empty p shells aren't projected on, so their neighbours' counts and shares take in part of that weight.", "The empty d shell of Sr is projected on for the shares, and not for the counts.", "The d shells of Sr and Pa are wide enough to take in part of the neighbours' states, so their weight in the filled states can be too high.", "The remaining notes are on the crystal's structure and ground state.", "Few compounds of Pa have been made, so a missing competing phase is likelier than usual.", "In our tests on oxides, the gap in r²SCAN with a U missed measured ones by 0.5 eV on average, and was about as often too wide as too narrow.", "r²SCAN+U can choose the wrong magnetic order, or give one to a crystal that really has none."], "caution": "The crystal's structure or ground state is in some doubt; see the notes after the results.", "structure": {"cell": {"a": 7.016, "b": 9.771, "c": 7.875, "beta": 112.04}, "sites": [["Sr", "4e", 0, 0.3375, 0.25], ["Co", "4e", 0, 0.6802, 0.25], ["Pa", "4a", 0, 0, 0], ["O", "4e", 0, 0.0867, 0.25], ["O", "8f", 0.1045, 0.2025, 0.6181], ["O", "8f", 0.1766, 0.4449, 0.9125]], "relaxed_in": "r²SCAN+U (U = 2.3 eV on Co)", "starting_structure": "a calculated one from the Alexandria database"}, "values": {"filled_shells": {"Co 3d": {"electrons_per_atom": 6.8, "centre_eV": -4.41, "lower_mark_eV": -6.3, "upper_mark_eV": -0.8}, "Pa 6d": {"electrons_per_atom": 1.6, "centre_eV": -3.26, "lower_mark_eV": -4.5, "upper_mark_eV": -1.7}, "Pa 5f": {"electrons_per_atom": 1.5, "centre_eV": -1.94, "lower_mark_eV": -3.3, "upper_mark_eV": -0.6}, "O 2p": {"electrons_per_atom": 4.9, "centre_eV": -2.24, "lower_mark_eV": -4.1, "upper_mark_eV": -0.7}}, "shares_within_0.3_eV_of_the_valence_band_top_percent": {"O 2p": 59, "Co 3d": 30, "Pa 5f": 5, "Sr 4d": 1, "Pa 6d": 1, "the rest": 4}, "shares_within_0.3_eV_of_the_conduction_band_bottom_percent": {"Co 3d": 78, "O 2p": 15, "Pa 5f": 4, "Pa 6d": 2, "Sr 4d": 1, "the rest": 1}, "shares_of_the_highest_filled_state_percent": {"O 2p": 55, "Co 3d": 32, "Pa 5f": 6, "Sr 4d": 2, "the rest": 5}, "shares_of_the_lowest_empty_state_percent": {"Co 3d": 79, "O 2p": 14, "Pa 5f": 3, "Pa 6d": 1, "the rest": 2}}, "ground_state": {"method": "r²SCAN+U", "program": "our DFT code", "energy_above_hull_meV_per_atom": 124, "magnetic_order": "antiferromagnetic"}, "notes_on_the_results": {"notes": ["The remaining notes are on the crystal's structure and ground state.", "The electrons with a U may settle in several states, and this is the lowest that a search found in this cell."]}, "run_times": {"this_property": ["Our DFT code, r²SCAN+U single point with density of states, 2 runs (32 atoms, 48 k-points, 432-point k-mesh for the density of states, spin-polarised): 2.2 to 4.1 min each on 16 vCPUs.", "Of these, the runs added for the analysis of the shells (methods run: r²SCAN+U) used 65 vCPU-minutes.", "Of these, the runs added for the analysis of the band edges (methods run: r²SCAN+U) used 35 vCPU-minutes.", "A calculation may also rest on runs that weren't added for it."]}}